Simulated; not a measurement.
{"formula": "SrPd4Bi12", "space_group": "Im-3", "property": "orbital make-up of the electronic states", "method": {"name": "r²SCAN+rVV10, with Löwdin's projections of the states", "program": "our DFT code", "known_error": "In our tests on 61 crystals, our DFT code and VASP agreed within 0.05 eV on a centre and 1 point on a share nine times in ten, but another choice of orbitals often changes a share by 10 to 60% of itself, and typically moves a centre by 0.1 eV, or by 0.3 for an early metal's d and 0.7 for a metal's p."}, "notes": ["Our DFT code projects the states on free atoms' orbitals, made orthogonal by Löwdin's method, and our own script averages over energy, so counts and shares are approximate.", "A shell's centre is the mean energy of the middle 80% of its filled states, over all its element's atoms, and its marks are the means around their 10% and 90% points. Its count includes its share of the bonds, so a formally empty shell has one too.", "Energies are from the Fermi level, and states are counted down to −12 eV, or −17 for Bi 6s and Bi 6p. A shell may have gaps between its marks, so its centre is a mean and needn't be a level. Weight in a distant band can pull a mark far out, and the centre too.", "Densities of states are of both spins, and are converged to about 5%, except beside narrow peaks and in dips. Those at the Fermi level are averaged over about 0.1 eV, so beside a steep edge they take in its tail.", "The rest of the states lies in shells that aren't named, such as most elements' outer s, or in no orbital, as between the atoms. Most metals' empty p shells aren't projected on, so their neighbours' counts and shares take in part of that weight.", "The empty d shell of Sr is projected on for the shares, and not for the counts.", "The d shell of Sr is wide enough to take in part of the neighbours' states, so its weight at the Fermi level can be too high.", "These states are calculated without spin–orbit coupling, which would split Bi 6p."], "values": {"filled_shells": {"Pd 4d": {"electrons_per_atom": 9.3, "centre_eV": -3.54, "lower_mark_eV": -4.6, "upper_mark_eV": -2.1}, "Bi 6s": {"electrons_per_atom": 1.9, "centre_eV": -11.03, "lower_mark_eV": -12.5, "upper_mark_eV": -6.1}, "Bi 6p": {"electrons_per_atom": 3.2, "centre_eV": -2.89, "lower_mark_eV": -6.0, "upper_mark_eV": -0.8}}, "states_at_the_fermi_level_per_eV_per_atom": 0.52, "mean_states_per_eV_per_atom_in_ranges_from_the_fermi_level": {"−1.5 to 0 eV": 0.48, "−0.3 to 0 eV": 0.49, "0 to 0.3 eV": 0.47, "0 to 1.5 eV": 0.47}, "shares_at_the_fermi_level_percent": {"Bi 6p": 68, "Pd 4d": 14, "Bi 6s": 9, "Sr 4d": 3, "the rest": 5}, "states_at_the_fermi_level_per_eV_per_atom_of_its_element": {"Sr 4d": 0.28, "Pd 4d": 0.31, "Bi 6s": 0.068, "Bi 6p": 0.5}}, "structure": {"cell": {"a": 9.9}, "sites": [["Sr", "2a", 0, 0, 0], ["Pd", "8c", 0.25, 0.25, 0.25], ["Bi", "24g", 0, 0.1592, 0.3394]], "relaxed_in": "r²SCAN+rVV10", "starting_structure": "a calculated one from the Alexandria database"}, "ground_state": {"method": "r²SCAN+rVV10", "program": "our DFT code", "energy_above_hull_meV_per_atom": 17, "magnetic_order": "none"}, "notes_on_the_results": {"notes": ["Within 1.5 eV of the Fermi level the density of states, per eV and atom and averaged over about 0.1 eV, is highest (0.71) at −1.35 eV. Within 1.5 eV of the Fermi level it is lowest (0.33) at +0.55 eV."]}, "run_times": {"this_property": ["Our DFT code, r²SCAN+rVV10 single point with density of states, 2 runs (17 atoms, 5×5×5 k-mesh, 10×10×10 k-mesh for the density of states): 33 to 34 s each on 16 vCPUs (AMD EPYC).", "Of these, the runs added for the analysis of the shells (methods run: r²SCAN+rVV10) used 8.8 vCPU-minutes.", "Of these, the runs added for the analysis of the Fermi level (methods run: r²SCAN+rVV10) used 9.1 vCPU-minutes.", "A calculation may also rest on runs that weren't added for it."]}}